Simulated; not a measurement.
{"formula": "K4OBr2", "space_group": "I4/mmm", "property": "Raman spectrum", "method": {"name": "harmonic modes at Γ, from force constants by displacements in r²SCAN+rVV10, and Born charges and Raman tensors by perturbation theory in r²SCAN, with Placzek's formula for a powder's areas at 532 nm and 300 K, off resonance", "program": "The DFT code, with our own scripts for the modes, their symmetries and their areas", "known_error": "In our tests on 40 insulators, half of 110 measured Raman lines were met within 1.4%, and nine in ten within 7%; the line of largest area was the one that is measured strongest in 8 of 10 crystals (whose spectra we took from memory), and no efficiency was set against a measured one."}, "notes": ["Strongest means of largest area. Widths aren't calculated, and a narrow line may stand taller.", "The remaining notes are on the crystal's structure and ground state.", "The gap in r²SCAN+rVV10 is typically 20 to 30% too narrow, by our tests."], "caution": "Some of these results are doubtful; see the notes after them.", "values": {"lines_allowed_by_symmetry": 4, "strongest_line_cm-1": 170, "strongest_line_percent_of_area": 92, "strongest_line_efficiency_1e-9_per_cm_per_sr": 72, "total_efficiency_1e-9_per_cm_per_sr": 78, "lines": [{"frequency_cm-1": 53, "symmetry": "Eg", "area_percent_of_strongest": 2, "kinetic_energy_and_motion": "Br 92%"}, {"frequency_cm-1": 71, "symmetry": "Eg", "area_percent_of_strongest": "<1", "kinetic_energy_and_motion": "K 92%"}, {"frequency_cm-1": 89, "symmetry": "A1g", "area_percent_of_strongest": 7, "kinetic_energy_and_motion": "Br 100%"}, {"frequency_cm-1": 170, "symmetry": "A1g", "area_percent_of_strongest": 100, "kinetic_energy_and_motion": "K 100%"}], "optical_modes_by_where_symmetry_allows_them": {"Raman": "2A1g + 2Eg", "infrared": "3A2u + 4Eu", "neither Raman nor infrared": "B2u"}, "mean_electronic_permittivity": 2.56}, "structure": {"cell": {"a": 5.092, "c": 16.386}, "sites": [["K", "4c", 0, 0.5, 0], ["K", "4e", 0, 0, 0.1551], ["O", "2a", 0, 0, 0], ["Br", "4e", 0, 0, 0.356]], "relaxed_in": "r²SCAN+rVV10", "starting_structure": "a measured one from the Crystallography Open Database"}, "ground_state": {"method": "r²SCAN+rVV10", "program": "dft", "energy_above_hull_meV_per_atom": 2, "magnetic_order": "none"}, "notes_on_the_results": {"notes": ["In the vibration at 170 cm⁻¹, with the largest move of an atom taken as 0.1 Å, the first-order changes of length include 0.00 to +0.10 Å for K–O (2.54 to 2.55 Å long) and −0.10 to +0.01 Å for K–Br (3.29 to 3.61 Å long, and changing most at 3.29).", "For the three strongest lines, the sites with at least 15% of the kinetic energy are: K2 (100%) in the A1g line at 170 cm⁻¹; Br (100%) in the A1g line at 89 cm⁻¹; Br (92%) in the Eg line at 53 cm⁻¹. An element's sites are numbered in the structure's order.", "With a least direct gap of only 1.31 eV in r²SCAN+rVV10, the Raman strengths are rough, and in our test a gap of 1.2 eV gave ZnO the wrong strongest line. They grow fast as a gap narrows, so any error in the gap shows in them, and a laser of 2.33 eV that is near the real gap, or above it, gives other strengths, by resonance.", "A separate calculation of its harmonic spectrum, by frozen waves, found no imaginary mode at its own wavevectors."]}, "run_times": {"this_property": ["r²SCAN+rVV10 finite-difference Γ-point phonons with their ground state, 2 runs (7 atoms): 15 s (100 k-points) and 77 s (392 k-points) on 16 vCPUs (Intel Xeon).", "r²SCAN DFPT permittivity and Born charges with their ground state (7 atoms, 100 k-points, further k-points of its own for the field's response): 13 s on 16 vCPUs (AMD EPYC).", "r²SCAN DFPT Raman tensors and χ⁽²⁾ with their ground state (7 atoms, 5×5×5 k-mesh, 7×7×7 k-mesh for the density and further k-points of its own for the field's response): 36 s on 16 vCPUs (Intel Xeon).", "Together these used 38 vCPU-minutes."]}}